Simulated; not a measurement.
{"formula": "Y2ScSnC", "space_group": "P4/mmm", "property": "plasma frequency and Fermi velocity", "method": {"name": "r²SCAN", "program": "The DFT code and BoltzTraP2 26.3.1", "known_error": "In our tests on 28 metals, its plasma frequencies missed the measured ones by 13% in the median and were mostly too high, most of all in the magnets Fe and FeSn, at 1.7 and 2.6 times the measured."}, "notes": ["BoltzTraP2 interpolated the bands from 189 irreducible k-points. The sums over the Fermi surface are at 300 K, without spin–orbit coupling. The plasma frequency is Drude's, unscreened. All electrons are taken to have one mean free path λ, which isn't calculated. Correlations that make electrons heavier are left out."], "values": {"plasma_frequency_eV": 3.0, "rms_fermi_velocity_1e5_m_per_s": 4.01, "resistivity_times_mean_free_path_1e-16_ohm_m2": 22.2, "lowest_plasma_frequency_eV": 2.97, "highest_plasma_frequency_eV": 3.08, "resistivity_times_mean_free_path_along_best_axis_1e-16_ohm_m2": 21.1, "resistivity_times_mean_free_path_along_worst_axis_1e-16_ohm_m2": 22.8}, "structure": {"cell": {"a": 4.881, "c": 4.569}, "sites": [["Y", "2e", 0, 0.5, 0.5], ["Sc", "1a", 0, 0, 0], ["Sn", "1c", 0.5, 0.5, 0], ["C", "1b", 0, 0, 0.5]], "relaxed_in": "r²SCAN", "starting_structure": "a calculated one from the Alexandria database"}, "ground_state": {"method": "r²SCAN", "program": "dft", "energy_above_hull_meV_per_atom": 19, "magnetic_order": "none"}, "notes_on_the_results": {"notes": ["The plasma frequency is 2.97 eV in the ab plane and 3.08 along c, with a root mean square of 3.00. On their own k-mesh, these sums have 0.47 states per eV and atom at the Fermi level.", "The resistivity times λ is 22.8 × 10⁻¹⁶ Ω m² in the ab plane and 21.1 along c, with a harmonic mean of 22.2."]}, "run_times": {"this_property": ["r²SCAN single point with band energies, 3 runs (5 atoms, 384 k-points): from 9 s (bands at 75 k-points) to 13 s (bands at 320 k-points) on 4 vCPUs (AMD EPYC), summing to 32 s.", "BoltzTraP2, band interpolation and Boltzmann transport, 2 runs (5 atoms, 5 bands): 2 s (75 irreducible k-points) and 2 s (189 irreducible k-points) on 4 vCPUs (AMD EPYC).", "Together these used 2.4 vCPU-minutes."]}}